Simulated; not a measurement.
{"formula": "Zr3TaNi2", "space_group": "Fmm2", "property": "Bader charges", "method": {"name": "r²SCAN, with Bader's analysis of the density", "program": "our DFT code", "known_error": "In our tests on over 100 crystals, our DFT code's and VASP's mean charges of an element differed by 0.01 e in the median, and by about 0.3 e at most, in perchlorates, where our DFT code's match a calculation with all the electrons."}, "notes": ["Sites are numbered by element in the order of the structure's list, and are given only where an element's atoms differ by 0.05 e or more.", "A Bader charge is not an oxidation state: in a salt it's usually smaller, and in an alloy it also counts how the atoms share the space.", "Our own script averages the atoms' charges, and gives any maximum of the density on a bond between two like atoms of a non-metal or metalloid to those atoms.", "Electrons between the atoms, as in an electride, count as an atom's unless the density has a maximum there.", "The values leave out spin–orbit coupling."], "values": {"mean_charges_e": {"Zr": 1.0, "Ta": -0.29, "Ni": -1.35}, "charges_of_unlike_sites_e": {"Zr1": 1.08, "Zr2": 0.95}, "mean_basin_volumes_Å3": {"Zr": 16.2, "Ta": 22.5, "Ni": 16.7}}, "structure": {"cell": {"a": 5.124, "b": 8.957, "c": 9.116}, "sites": [["Zr", "4a", 0, 0, 0], ["Zr", "8c", 0, 0.1614, 0.3381], ["Ta", "4a", 0, 0, 0.6764], ["Ni", "8b", 0.25, 0.25, 0.091]], "relaxed_in": "r²SCAN", "starting_structure": "a calculated one from the Open Quantum Materials Database"}, "ground_state": {"method": "r²SCAN", "program": "our DFT code", "energy_above_hull_meV_per_atom": 50, "magnetic_order": "none"}, "run_times": {"this_property": ["Our DFT code, r²SCAN single point with Bader charges (6 atoms, 864 k-points): 75 s on 4 vCPUs (Intel Xeon)."]}}